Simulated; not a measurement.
{"material": "Ta(110) on Mg-ended KMgF₃(001) (cubic perovskite structure)", "family": "metal films on oxides and halides", "design": {"metal": "Ta(110)", "substrate": "KMgF3(001):Mg"}, "interface": "Ta(110) on Mg-ended KMgF₃(001) (cubic perovskite structure)", "metal_structure": "bcc", "model": "A clean film on a clean face, at 0 K. It is strained to a common cell with at least six of its atoms to a layer, and never to a smaller one or a multiple of that, even where the two lattices match, so it usually meets the face at many different sites. The work of adhesion is the work to part them, or twice the metal's surface energy if that is less. The contact angle follows from it by the Young–Dupré equation.", "method": "r²SCAN+rVV10 with PAW at 450 eV, in the DFT code. The learned potential PET-MAD searched for the face's reconstruction and the film's placing, and DFT relaxed the lowest that it found, with the ceramic's lower half held and the film's outer layers rigid. There is no dipole correction. Each material's crystal and surface energy, and an insulator's band edges, were calculated once beforehand, and aren't among this design's timed runs.", "check_against_measurements": {"summary": "The work of adhesion was compared with published wetting, mostly read at second hand (Harding 1970, Ogino 1973, Li 1992, Gladkikh 2015, and others). Nearly all is of liquid drops, whose works were divided by 0.78, the median ratio of the liquids' measured tensions to the calculated surface energies. On 46 pairs, changes were 0.73 J/m² off, against 0.84 for predicting none, but changes of substrate alone were no better than predicting none, and Fe, Co and Ni on silica came out about 1 J/m² too low. So the least change is supported only for a change of metal. A single contact angle, fitted to all pairs, does better, at 0.60. Pairs that reacted in the laboratory were left out, though some are allowed here, such as Ti on MgO. The angle was not scored, and the height and the barrier are unchecked. Three pairs that were found later, on Y₂O₃ and BaTiO₃, were missed by 0.4 to 0.6 J/m², and leave those figures nearly as they are. Only 16 of the listed crystals were compared, so the rest are unchecked, as are films of Sb, Bi and compounds.", "properties": {"work of adhesion": {"bar": "missed, with an error in a change of 0.73 J/m² where at most 0.45 was allowed, and 73% of signs right where 80% were needed", "least_change_taken_as_resolved": "0.8 J/m²"}}, "failed": {"a work of adhesion's change between two substrates": "an error in a change of 0.68 J/m², against a bar of 0.45 and 0.60 for predicting no change"}}, "warnings": ["This face's ending names its highest atoms, or an ionic crystal's highest cation, which needn't make up its whole outer plane."], "work_of_adhesion_J_per_m2": 0.63, "work_to_part_J_per_m2": 0.63, "work_to_part_before_sides_relax_J_per_m2": 1.39, "work_to_part_by_PET_MAD_J_per_m2": 0.46, "given_back_as_sides_relax_J_per_m2": {"film": 0.27, "ceramic": 0.49}, "contact_angle_degrees": 141, "metal_surface_energy_J_per_m2": 2.86, "ceramic_surface_energy_mean_of_both_faces_J_per_m2": 0.71, "first_layer_above_highest_ceramic_atom_angstrom": 2.35, "first_layer_to_nearest_ceramic_atom": {"Ta–K": {"least_angstrom": 4.69, "mean_angstrom": 5.0, "film_atoms": 10, "film_atoms_near_the_least": 6, "near_means_within_angstrom": 0.35}, "Ta–F": {"least_angstrom": 2.16, "mean_angstrom": 2.75, "film_atoms": 10, "film_atoms_near_the_least": 4, "near_means_within_angstrom": 0.35}, "Ta–Mg": {"least_angstrom": 3.06, "mean_angstrom": 3.18, "film_atoms": 10, "film_atoms_near_the_least": 10, "near_means_within_angstrom": 0.35}}, "in_the_top_angstrom_of_a_cell_of_the_bare_face": "2 F and 1 Mg", "area_angstrom2": 78.5, "film_principal_strains": [0.028, -0.0057], "angle_as_laid_between_film_shortest_in_plane_bond_and_face_shortest_repeat_degrees": 15.9, "k_mesh": [5, 2, 1], "electron_barrier_with_HSE06_edges_eV": 3.37, "ceramic_HSE06_gap_on_its_mesh_eV": 9.72, "barrier_range_over_the_middle_atoms_eV": 0.36, "barrier_definition": "The bulk's HSE06 conduction edge, lined up on the electrostatic potential at the slab's middle atoms, less the slab's r²SCAN+rVV10 Fermi level. The range is the span of those atoms' line-ups. That span is between single sites of a thin, relaxed slab, and isn't the mean's error. In 173 test designs the innermost atoms alone moved the mean by at most about 0.25 eV.", "bulk_HSE06_and_r2SCAN_edges_seconds_on_16_CPUs": 21, "crystals": ["KMgF₃ is indexed in Pm-3m, with a = 3.962 Å, as DFT relaxed it. It started from the Crystallography Open Database's entry 9006966, which PET-MAD relaxed first."], "structure_relaxed_by_PET_MAD": {"cell_angstrom": [[3.962, 3.962, 0.0], [-11.886, 7.924, 0.0], [0.0, 0.0, 30.574]], "elements": ["K", "K", "K", "K", "K", "F", "F", "F", "F", "F", "Mg", "Mg", "Mg", "Mg", "Mg", "F", "F", "F", "F", "F", "F", "F", "F", "F", "F", "K", "K", "K", "K", "K", "F", "F", "F", "F", "F", "Mg", "Mg", "Mg", "Mg", "Mg", "F", "F", "F", "F", "F", "F", "F", "F", "F", "F", "K", "K", "K", "K", "K", "F", "F", "F", "F", "F", "Mg", "Mg", "Mg", "Mg", "Mg", "F", "F", "F", "F", "F", "F", "F", "F", "F", "F", "Ta", "Ta", "Ta", "Ta", "Ta", "Ta", "Ta", "Ta", "Ta", "Ta", "Ta", "Ta", "Ta", "Ta", "Ta", "Ta", "Ta", "Ta", "Ta", "Ta", "Ta", "Ta", "Ta", "Ta", "Ta", "Ta", "Ta", "Ta", "Ta", "Ta", "Ta", "Ta", "Ta", "Ta", "Ta", "Ta", "Ta", "Ta", "Ta", "Ta"], "positions_angstrom": [[-7.924, 7.924, 5.567], [-3.962, 3.962, 5.567], [-3.962, 7.924, 5.567], [-11.886, 7.924, 5.567], [0.0, 3.962, 5.567], [-5.943, 9.905, 5.5], [-1.981, 5.943, 5.5], [-5.943, 5.943, 5.5], [1.981, 1.981, 5.5], [-1.981, 1.981, 5.5], [-5.943, 9.906, 7.466], [-1.981, 5.943, 7.466], [-5.943, 5.943, 7.466], [1.981, 1.981, 7.466], [-1.981, 1.981, 7.466], [-7.924, 9.905, 7.494], [-3.962, 5.943, 7.494], [-7.924, 5.943, 7.494], [0.0, 1.981, 7.494], [0.0, 5.943, 7.494], [-5.943, 7.924, 7.494], [-1.981, 3.962, 7.494], [-5.943, 3.962, 7.494], [-9.905, 7.924, 7.494], [1.981, 3.962, 7.494], [-7.924, 7.924, 9.465], [-3.962, 3.962, 9.465], [-3.962, 7.924, 9.465], [0.0, 0.0, 9.465], [0.0, 3.962, 9.465], [-5.943, 9.905, 9.465], [-1.981, 5.943, 9.465], [-5.943, 5.943, 9.465], [1.981, 1.981, 9.465], [-1.981, 1.981, 9.465], [-5.923, 9.92, 11.437], [-1.975, 5.927, 11.429], [-5.951, 5.969, 11.431], [1.984, 1.989, 11.443], [-2.001, 1.965, 11.432], [-7.91, 9.932, 11.518], [-3.959, 5.942, 11.52], [-7.925, 5.973, 11.449], [-0.011, 1.958, 11.538], [-0.003, 5.928, 11.429], [-5.935, 7.951, 11.464], [-1.987, 3.934, 11.478], [-5.943, 3.965, 11.508], [-9.898, 7.94, 11.541], [1.972, 3.957, 11.478], [-7.906, 8.027, 13.399], [-3.988, 3.938, 13.342], [-3.915, 7.94, 13.343], [-0.019, 0.001, 13.417], [-0.028, 3.915, 13.336], [-5.838, 9.858, 13.532], [-1.815, 5.806, 13.462], [-6.084, 6.085, 13.457], [2.02, 2.08, 13.517], [-2.142, 1.916, 13.538], [-5.684, 10.074, 15.474], [-2.071, 5.938, 15.414], [-5.812, 5.926, 15.397], [1.756, 1.964, 15.485], [-2.084, 1.848, 15.517], [-7.565, 9.647, 15.824], [-3.944, 5.946, 15.012], [-7.713, 6.54, 15.681], [-0.174, 2.186, 15.333], [-0.093, 5.352, 15.724], [-5.201, 8.123, 15.788], [-2.64, 3.802, 15.744], [-5.926, 3.955, 15.24], [-10.025, 7.997, 15.269], [2.263, 3.834, 15.686], [-0.64, 2.362, 18.22], [2.311, 3.525, 18.1], [-2.989, 3.899, 17.921], [-0.034, 5.171, 17.998], [-5.451, 5.386, 18.393], [-2.451, 6.605, 18.382], [-7.888, 6.825, 18.045], [-4.93, 8.102, 17.942], [-10.258, 8.456, 18.267], [-7.333, 9.656, 17.985], [0.814, 2.846, 20.391], [-0.024, 0.056, 20.371], [-1.561, 4.427, 20.364], [-2.353, 1.664, 20.342], [-3.968, 6.008, 20.466], [-4.701, 3.236, 20.383], [-6.384, 7.567, 20.361], [-7.192, 4.812, 20.381], [-8.743, 9.145, 20.384], [-9.553, 6.372, 20.323], [-0.804, 2.24, 22.744], [2.365, 3.429, 22.744], [-3.182, 3.825, 22.744], [-0.012, 5.014, 22.744], [-5.559, 5.41, 22.744], [-2.389, 6.598, 22.744], [-7.936, 6.995, 22.744], [-4.766, 8.183, 22.744], [-10.314, 8.58, 22.744], [-7.144, 9.768, 22.744], [0.78, 2.834, 25.074], [-0.012, 0.061, 25.074], [-1.597, 4.419, 25.074], [-2.389, 1.646, 25.074], [-3.974, 6.004, 25.074], [-4.766, 3.231, 25.074], [-6.351, 7.589, 25.074], [-7.144, 4.816, 25.074], [-8.729, 9.174, 25.074], [-9.521, 6.4, 25.074]]}, "structure_relaxed_by_DFT": {"cell_angstrom": [[3.962, 3.962, 0.0], [-11.886, 7.924, 0.0], [0.0, 0.0, 30.574]], "elements": ["K", "K", "K", "K", "K", "F", "F", "F", "F", "F", "Mg", "Mg", "Mg", "Mg", "Mg", "F", "F", "F", "F", "F", "F", "F", "F", "F", "F", "K", "K", "K", "K", "K", "F", "F", "F", "F", "F", "Mg", "Mg", "Mg", "Mg", "Mg", "F", "F", "F", "F", "F", "F", "F", "F", "F", "F", "K", "K", "K", "K", "K", "F", "F", "F", "F", "F", "Mg", "Mg", "Mg", "Mg", "Mg", "F", "F", "F", "F", "F", "F", "F", "F", "F", "F", "Ta", "Ta", "Ta", "Ta", "Ta", "Ta", "Ta", "Ta", "Ta", "Ta", "Ta", "Ta", "Ta", "Ta", "Ta", "Ta", "Ta", "Ta", "Ta", "Ta", "Ta", "Ta", "Ta", "Ta", "Ta", "Ta", "Ta", "Ta", "Ta", "Ta", "Ta", "Ta", "Ta", "Ta", "Ta", "Ta", "Ta", "Ta", "Ta", "Ta"], "positions_angstrom": [[-7.924, 7.924, 5.567], [-3.962, 3.962, 5.567], [-3.962, 7.924, 5.567], [-11.886, 7.924, 5.567], [0.0, 3.962, 5.567], [-5.943, 9.905, 5.5], [-1.981, 5.943, 5.5], [-5.943, 5.943, 5.5], [1.981, 1.981, 5.5], [-1.981, 1.981, 5.5], [-5.943, 9.906, 7.466], [-1.981, 5.943, 7.466], [-5.943, 5.943, 7.466], [1.981, 1.981, 7.466], [-1.981, 1.981, 7.466], [-7.924, 9.905, 7.494], [-3.962, 5.943, 7.494], [-7.924, 5.943, 7.494], [0.0, 1.981, 7.494], [0.0, 5.943, 7.494], [-5.943, 7.924, 7.494], [-1.981, 3.962, 7.494], [-5.943, 3.962, 7.494], [-9.905, 7.924, 7.494], [1.981, 3.962, 7.494], [-7.924, 7.924, 9.465], [-3.962, 3.962, 9.465], [-3.962, 7.924, 9.465], [0.0, 0.0, 9.465], [0.0, 3.962, 9.465], [-5.943, 9.905, 9.465], [-1.981, 5.943, 9.465], [-5.943, 5.943, 9.465], [1.981, 1.981, 9.465], [-1.981, 1.981, 9.465], [-5.916, 9.914, 11.439], [-1.968, 5.916, 11.441], [-5.945, 5.964, 11.44], [1.99, 1.982, 11.454], [-2.0, 1.959, 11.436], [-7.903, 9.926, 11.48], [-3.952, 5.933, 11.492], [-7.918, 5.965, 11.414], [-0.007, 1.951, 11.512], [-0.001, 5.924, 11.39], [-5.927, 7.945, 11.416], [-1.978, 3.927, 11.44], [-5.939, 3.957, 11.495], [-9.891, 7.934, 11.508], [1.974, 3.952, 11.444], [-7.882, 8.038, 13.408], [-3.971, 3.917, 13.347], [-3.919, 7.939, 13.344], [-0.019, -0.009, 13.427], [-0.01, 3.901, 13.349], [-5.836, 9.832, 13.468], [-1.8, 5.762, 13.431], [-6.068, 6.102, 13.415], [2.05, 2.073, 13.471], [-2.158, 1.916, 13.475], [-5.648, 10.076, 15.407], [-2.065, 5.922, 15.385], [-5.812, 5.894, 15.367], [1.772, 1.936, 15.461], [-2.066, 1.832, 15.456], [-7.543, 9.698, 15.771], [-3.942, 5.932, 14.943], [-7.698, 6.488, 15.552], [-0.153, 2.104, 15.197], [-0.08, 5.39, 15.677], [-5.258, 8.127, 15.749], [-2.571, 3.779, 15.698], [-5.917, 3.931, 15.102], [-9.959, 7.984, 15.145], [2.207, 3.823, 15.571], [-0.664, 2.315, 18.239], [2.279, 3.488, 18.108], [-2.966, 3.907, 17.929], [-0.076, 5.137, 17.999], [-5.421, 5.367, 18.358], [-2.474, 6.654, 18.334], [-7.899, 6.847, 18.098], [-4.975, 8.099, 17.914], [-10.277, 8.443, 18.283], [-7.381, 9.672, 17.928], [0.787, 2.881, 20.395], [-0.076, 0.067, 20.374], [-1.595, 4.447, 20.369], [-2.391, 1.697, 20.334], [-3.988, 6.035, 20.46], [-4.722, 3.266, 20.381], [-6.415, 7.596, 20.356], [-7.222, 4.825, 20.375], [-8.764, 9.158, 20.39], [-9.571, 6.381, 20.31], [-0.829, 2.258, 22.663], [2.34, 3.447, 22.663], [-3.207, 3.843, 22.663], [-0.037, 5.032, 22.663], [-5.584, 5.428, 22.663], [-2.414, 6.616, 22.663], [-7.961, 7.013, 22.663], [-4.792, 8.201, 22.663], [-10.338, 8.598, 22.663], [-7.169, 9.786, 22.663], [0.756, 2.852, 24.993], [-0.037, 0.079, 24.993], [-1.622, 4.437, 24.993], [-2.414, 1.664, 24.993], [-3.999, 6.022, 24.993], [-4.792, 3.249, 24.993], [-6.376, 7.607, 24.993], [-7.169, 4.834, 24.993], [-8.754, 9.192, 24.993], [-9.546, 6.418, 24.993]]}, "notes_on_the_results": {"warnings": ["The ceramic's top, from which the height is taken, is at its highest F, and 0.30 Å above the bare face's. Of the atoms in its outer 1 Å, 4 of 10 F have risen by 0.21 to 0.30 Å, 1 of 5 Mg has risen by 0.10 Å and 4 of 10 F have sunk by 0.27 to 0.53 Å. The rest have kept their heights within 0.1 Å."]}, "run_times": ["search of a film's placings with PET-MAD (115 atoms): 148 s on 16 vCPUs (AMD EPYC).", "r²SCAN+rVV10 relaxation of a slab, 5 runs (40 to 115 atoms): 26 to 522 s each on 16 vCPUs (AMD EPYC, Intel Xeon).", "r²SCAN+rVV10 levels of a slab (115 atoms): 103 s on 16 vCPUs (AMD EPYC)."]}